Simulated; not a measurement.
{"formula": "VO2F", "space_group": "Cc", "property": "piezoelectric response", "method": {"name": "r²SCAN, from the Berry phases and stresses of strained cells, the Born charges and the vibrations at Γ, at 0 K", "program": "dft", "known_error": "In our tests of r²SCAN on three crystals like wurtzite, d₃₃ was 2 to 20% from the measured one, and a soft crystal's coefficients, or those whose electrons' and atoms' parts largely cancel, can be much further off."}, "notes": ["The coefficients are the independent ones of one domain, in Voigt's notation, with x along a and y in the plane of a and b. e is for a held strain, and d for a free crystal. Both change sign in the inverted crystal.", "The remaining notes are on the crystal's structure and ground state.", "The gap in r²SCAN is typically 20 to 30% too narrow, by our tests."], "structure": {"cell": {"a": 8.98, "b": 4.993, "c": 5.162, "beta": 122.59}, "sites": [["V", "4a", 0, 0.2336, 0], ["O", "4a", -0.0011, 0.0371, 0.7016], ["O", "4a", 0.2006, 0.3321, 0.1955], ["F", "4a", 0.4137, 0.0355, 0.6915]], "relaxed_in": "r²SCAN", "starting_structure": "a calculated one from the Materials Project"}, "values": {"largest_longitudinal_e_C_per_m2": 4.1, "largest_longitudinal_d_pC_per_N": 44.0, "largest_shear_d_pC_per_N": 89.6, "size_of_hydrostatic_d_pC_per_N": 26.3, "largest_longitudinal_g_mV_m_per_N": 296, "largest_thickness_coupling_k2_percent": 47.0, "largest_shear_thickness_coupling_k2_percent": 41.4, "largest_clamped_film_e31f_C_per_m2": 2.36, "largest_harvesting_figure_GPa": 22.7, "e_C_per_m2": {"e11": 1.55, "e12": -1.88, "e13": -1.7, "e15": 1.56, "e24": 0.79, "e26": -0.1, "e31": -0.37, "e32": 1.77, "e33": 3.38, "e35": -0.9}, "d_pC_per_N": {"d11": 39.3, "d12": -15.3, "d13": -11.4, "d15": 59.5, "d24": 14.0, "d26": 4.8, "d31": -16.5, "d32": 15.8, "d33": 23.8, "d35": -24.4}, "elastic_constants_GPa": {"C11": 57.6, "C12": -13.8, "C13": 22.0, "C22": 73.0, "C23": 15.8, "C33": 133, "C44": 66.5, "C55": 30.9, "C66": 64.2, "C15": -11.3, "C25": -0.6, "C35": -13.7, "C46": -29.3}}, "ground_state": {"method": "r²SCAN", "program": "dft", "energy_above_hull_meV_per_atom": 4, "magnetic_order": "none"}, "notes_on_the_results": {"notes": ["The longitudinal e is largest in size along (x, y, z) = (−0.35, 0.00, 0.94), at +4.10 C/m². Of that, +0.63 comes from the electrons with the atoms held, and +3.47 from the atoms' shifts, to which the vibration at 166 cm⁻¹ (45% F, 41% O and 13% V, by kinetic energy) gives +2.52.", "A plate's most nearly longitudinal thickness vibration has a coupling k² of up to 47.0%, with the plate's normal along (x, y, z) = (0.88, 0.00, 0.47). Along it, the static permittivity with the cell held is 7.5, and the stiffness against stretching is 51 GPa. A shear thickness vibration's k² is up to 41.4%, with the normal along (x, y, z) = (−0.99, 0.00, 0.17). Its motion is along (x, y, z) = (0.49, 0.00, 0.87), with an e of 2.41 C/m² in size and a stiffness at zero field of 26.4 GPa. The static permittivity along that normal is 35.2.", "In a film that its substrate holds in the plane, the transverse coefficient e₃₁,f, which is the charge on its faces for a stretch in the plane, is up to 2.36 C/m² in size, with the film's normal along (x, y, z) = (0.92, 0.40, 0.00). With that normal, e₃₁,f is −2.36 C/m² for a stretch along (x, y, z) = (−0.23, 0.54, 0.81), against −0.23 for one across that. Of the −2.36, +0.05 comes from the electrons with the atoms held, and −2.41 from the atoms' shifts, to which the vibration at 166 cm⁻¹ (45% F, 41% O and 13% V, by kinetic energy) gives −2.05. The harvesting figure e₃₁,f²/ε is up to 22.7 GPa, with the normal along (x, y, z) = (0.96, 0.00, 0.29), where e₃₁,f is 2.09 C/m² in size and the film's relative permittivity is 21.6.", "In size, the largest longitudinal d is 44.0 pC/N, along (x, y, z) = (0.98, 0.00, 0.22). The largest voltage coefficient g of a plate with electrodes on its faces, which is d over the free crystal's permittivity, both along its normal, is 296 mV m/N, along (x, y, z) = (0.82, 0.00, 0.58). The largest shear coefficient of any cut is 89.6 pC/N in size, with the field along (x, y, z) = (−0.91, 0.00, 0.41), and the shear in a plane that contains the field. The hydrostatic coefficient, which is the polarisation that an equal pressure on all sides gives, is 26.3 pC/N in size."]}, "run_times": {"this_property": ["r²SCAN DFPT Γ-point phonons, permittivity and Born charges with their ground state (8 atoms, 144 k-points, further k-points of its own for the field's response): 34 s on 16 vCPUs (AMD EPYC).", "r²SCAN single point with Berry-phase polarisation, 9 runs (8 atoms, 7×7×7 k-mesh): 19 to 30 s each on 4 vCPUs (AMD EPYC), summing to 3.6 min.", "Together these used 24 vCPU-minutes."]}}